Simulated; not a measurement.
{"step": "O2* → 2 O*", "covered_by": "(EtCp)*, 3 in the cell, or 1.7 a nm²", "abbreviations": {"EtCp": "ethylcyclopentadienyl, C7H9"}, "face": "Rh(211)", "about": "Part of a network of reactions for the thermal atomic layer deposition of Rh on itself. The slab was cut from the crystal at rev-vdW-DF2's lattice (a = 3.811 Å), and is 8.4 Å thick, with its lowest 50% of atoms held. It has (111) terraces three atoms wide, between (100) steps. In rev-vdW-DF2's tests of this slab with Cl, CO and an adatom, a finer k-mesh than the energies' moved an energy of adsorption by up to 0.02 eV (1.3%), a wider cell (where the site was the same) by 0.006 eV (0.4%), and more held layers by 0.03 eV (1.7%), where the percentages are of those energies' mean size. The clean slab has no moment in rev-vdW-DF2, but r²SCAN+rVV10 has a magnetic state that is 2 meV an atom lower, which isn't used.", "method": "Plane-wave PAW DFT in our DFT code. rev-vdW-DF2 made the structures and vibrations, from starts that learned potentials proposed, and r²SCAN+rVV10, optB88-vdW and RPBE are single points on those structures. optB88-vdW is close kin to rev-vdW-DF2, so their agreement shows little. RPBE has no dispersion, so it binds large fragments too weakly, to the slab and to each other. A star marks what is adsorbed. Energies are electronic, with no zero-point energy unless they say so. PET-MAD ran with D3 dispersion. The slab is Rh120, with its lowest 60 atoms held, in a cell of 1.78 nm² by 27.5 Å, with a dipole correction. Its k-mesh is 2×2 shifted for structures and 2×2 shifted for energies, which are extrapolated from a Gaussian smearing of 0.2 eV. Each energy had a search for lower electronic states. rev-vdW-DF2's also tested for a magnet, and the other methods have spin only where it found one. In a bond or a structure the slab's atoms are marked (s) and the layer's (l), and z is from the slab's highest atom under the layer alone. Atoms count as bonded within 1.22 times the sum of their covalent radii plus 0.1 Å, and hollows of different stacking aren't told apart. Wavenumbers are with the slab held still, so by the reduced mass the stretch of a bond to one of its atoms is too low, by up to about half where that atom is much the lighter. The layer is held still too, so the stretch of a heavy atom's bond to one of its light atoms can be several times too low. The layer's copies are spectators, and whatever the equation names is added to them. Every structure has that same count, which stay whole on the slab but are arranged anew, and its energy is taken against the layer alone, as its own search arranged it, which needn't be the lowest way. What is added can squeeze the spectators into the rest of a small cell, which can cost more than on a wide face at this coverage. Only a metal atom that is added, bare or in a complex, may bond to spectators, and not if one of its ligands is their like. Any other bond to one counts as another species, and so as another step. Whether such a layer would form, or last at a process's temperature, isn't tested here. Each reactant and product is at its lowest found, in a cell of its own with the whole layer. But O2* was sought by landing the free molecule, so a lower form may lie behind a barrier. A path may pass through such a form, and the values still count from the given one.", "the_layer_alone_in_rev-vdW-DF2": {"copies_by_their_bonds": {"C to 1 Rh (×5)": 3}}, "search": "The learned potential PET-MAD began 18 scans and 40 guesses with the bonds half made, tried tops in 112 further arrangements of the spectators, and refined the lowest. DFT tried 3 of its lowest paths, and a lower one may exist. Moves between sites, of the spectators too, are taken to be faster than the step.", "known_errors": ["Against 15 barriers of small molecules on Ru, Rh, Ir and NiAl, derived from measurements (three are those of functionals that match molecular beams, one of them RPBE), the mean absolute error was 0.41 eV (46% of the mean size) in rev-vdW-DF2, 0.50 (55%) in r²SCAN+rVV10, 0.35 (39%) in optB88-vdW and 0.16 (18%) in RPBE. On average rev-vdW-DF2 put the 7 from the gas 0.56 eV (77%) too low, the 5 splittings on the surface 0.29 eV (31%) too low and the 3 recombinations 0.28 eV (22%) too high. In rev-vdW-DF2, 29 differences between them of over 0.2 eV (0.87 on average) were 58% off, and 86% had the right sign. So rev-vdW-DF2 missed our pass mark (0.2 eV and 25%, with differences under 50% off and 85% right in sign). RPBE met it. Trends between faces are barely tested. No measured case had a halogen, a precursor or a large ligand, or was on Mo or a silicide.", "That check is of clean faces. Among spectators only two values were checked, water's binding among O on Ru and CO's barrier to burning among O on Rh (with 0.44 of a layer, against the measured 0.5), and the mean absolute error was 0.18 eV (20% of the mean size) in rev-vdW-DF2, 0.33 (37%) in r²SCAN+rVV10, 0.18 (21%) in optB88-vdW and 0.27 (30%) in RPBE. These are too few for a pass.", "A lower arrangement may exist. A fragment that is no step's reactant has seldom had such a start.", "Of 161 random states and tops on covered faces, a search twice as long from another seed found one lower by over 0.1 eV for 29 (18%), by 1.12 eV at most, and only a higher one for 25. It found one for 1 of the 2 that had none.", "In 14 random cases with no spin in the narrower cells, VASP's r²SCAN+rVV10 gave the saddles' heights over their two ends within 0.008 eV of this program's on average (1.0% of their mean size), and 0.04 eV at worst."], "outcome": "The top is a saddle that was converged on DFT's forces, with a negative curvature along its mode. DFT relaxations from its two sides gave the structures before and after it. Those could stop at 0.05 eV/Å, so either may be a shelf and no true minimum.", "top_above_the_reactants_eV": {"covered": {"rev-vdW-DF2": 0.16, "r²SCAN+rVV10": 0.25, "optB88-vdW": 0.13, "RPBE": 0.17, "range": "0.12 eV, 68% of their mean size (0.12 eV without RPBE)"}}, "top_above_the_free_molecule_eV": {"covered": {"rev-vdW-DF2": -2.18, "r²SCAN+rVV10": -2.03, "optB88-vdW": -2.26, "RPBE": -1.57, "range": "0.69 eV, 34% of their mean size (0.23 eV without RPBE)", "signs": "agree"}, "clean": {"rev-vdW-DF2": -1.99, "r²SCAN+rVV10": -1.82, "optB88-vdW": -2.04, "RPBE": -1.42}}, "top_above_the_products_eV": {"covered": {"rev-vdW-DF2": 2.8, "r²SCAN+rVV10": 3.02, "optB88-vdW": 2.82, "RPBE": 2.8, "range": "0.22 eV, 8% of their mean size (0.22 eV without RPBE)"}, "clean": {"rev-vdW-DF2": 2.68, "r²SCAN+rVV10": 2.93, "optB88-vdW": 2.66, "RPBE": 2.56}}, "reaction_energy_eV": {"covered": {"rev-vdW-DF2": -2.65, "r²SCAN+rVV10": -2.77, "optB88-vdW": -2.69, "RPBE": -2.63, "range": "0.14 eV, 5% of their mean size (0.12 eV without RPBE)", "signs": "agree"}}, "rise_of_the_top_from_the_clean_face_eV": {"rev-vdW-DF2": -0.2, "r²SCAN+rVV10": -0.22, "optB88-vdW": -0.22, "RPBE": -0.15, "range": "0.07 eV, 35% of their mean size (0.02 eV without RPBE)", "signs": "agree"}, "rates": {"about": "By transition-state theory, at kT/h over the highest in free energy of the top and the two sides, with no tunnelling, diffusion or count of equivalent paths. Where two fragments meet, a constant is per site, and is to be multiplied by both coverages. The adsorbate's atoms vibrate harmonically on a rigid slab, with imaginary modes and those under 50 cm⁻¹ raised to that, which understates the entropy of what is loosely bound. They leave out the layer's own vibrations and the entropy of its arrangements.", "°C": [200, 300, 400], "forward": {"rev-vdW-DF2_zero_point_change_to_the_top_eV": -0.03, "rev-vdW-DF2_prefactor_over_the_top_at_300_°C_per_s": "7.6e+12", "log10_rate_constant_per_s": {"rev-vdW-DF2": [11.5, 11.8, 12.0], "r²SCAN+rVV10": [10.6, 11.0, 11.3], "optB88-vdW": [11.8, 12.0, 12.2], "RPBE": [11.4, 11.7, 11.9], "range": [1.2, 1.0, 0.9], "range_without_RPBE": [1.2, 1.0, 0.9]}}, "backward": {"rev-vdW-DF2_zero_point_change_to_the_top_eV": -0.03, "rev-vdW-DF2_prefactor_over_the_top_at_300_°C_per_s": "1.1e+13", "log10_rate_constant_per_s": {"rev-vdW-DF2": [-16.5, -11.3, -7.7], "r²SCAN+rVV10": [-18.8, -13.2, -9.3], "optB88-vdW": [-16.7, -11.5, -7.8], "RPBE": [-16.5, -11.3, -7.6], "range": [2.3, 1.9, 1.7], "range_without_RPBE": [2.3, 1.9, 1.6]}}, "from_the_gas": {"about": "Of an ideal gas that is trapped at every collision, and then either leaves or takes this step, on 15 sites a nm². It assumes a free way to where the path begins, which may be a ready hole in the layer, so the real chance may be orders of magnitude lower.", "collisions_per_site_and_s_at_10_Pa": [14000.0, 13000.0, 12000.0], "log10_chance_per_collision_if_the_way_in_is_free": {"rev-vdW-DF2": [0.0, 0.0, 0.0], "r²SCAN+rVV10": [0.0, 0.0, 0.0], "optB88-vdW": [0.0, 0.0, 0.0], "RPBE": [0.0, 0.0, 0.0], "range": [0.0, 0.0, 0.0], "range_without_RPBE": [0.0, 0.0, 0.0]}}}, "in_rev-vdW-DF2": {"apart": {"O2*": "O to 1 Rh (×2)", "O*": "O to 2 Rh"}, "along_the_path": {"before": {"eV_against_the_top_on_the_structures_mesh": -0.15, "parting_O1–O2_Å": 1.4, "bonded": "O to 1 Rh (×2)"}, "top": {"eV_against_the_top_on_the_structures_mesh": 0.0, "parting_O1–O2_Å": 1.69, "bonded": "O to 1 Rh (×2)"}, "after": {"eV_against_the_top_on_the_structures_mesh": -1.59, "parting_O1–O2_Å": 4.06, "bonded": "O to 1 Rh; O to 2 Rh"}}, "at_the_top": {"bonds_to_the_slab_Å": {"O1–Rh(s)": [1.82], "O2–Rh(s)": [1.82]}, "bader_charge_e": -0.91, "bader_charges_e": {"O1": -0.46, "O2": -0.45}, "work_function_eV": {"the_layer_alone": 3.95, "with_it": 4.19}, "wavenumbers_cm-1": "403i 76 206 254 568 588", "to_the_nearest_spectators_Å": ["O1–H(l) 3.29", "O2–H(l) 3.39", "O1–H(l) 4.33"], "structure_Å": "O1 0.00 0.00 1.74; O2 0.34 -1.65 1.74; Rh(s) -0.59 0.40 0.06; Rh(s) -0.05 -2.24 0.06; H(l) -2.64 1.94 2.03; H(l) 3.57 -2.69 1.79; H(l) 1.97 3.85 1.60"}}, "notes": ["Some of the clean face's values are from a cell of another width."], "doubts": ["The barrier to getting through the layer from the gas has no estimate here, and may be what limits this step.", "Some of these results are doubtful; see the notes after them."], "notes_on_the_results": {"doubts": ["On PET-MAD 6 of 56 starts of O2* broke up, so it may split where it reaches the slab, as most of those starts put it in a ready hole in the layer. Its state is only the lowest that stayed whole."]}, "run_times": ["a search for a fragment's layers with the learned potential PET-MAD (280 atoms): 9,642 s on 16 vCPUs (AMD EPYC).", "anneals by molecular dynamics, and relaxations with a learned potential, and not DFT (168 atoms): 119 s on one shared H100.", "relaxations with a learned potential, and not DFT (168 atoms): 2 s on one shared H100.", "rev-vdW-DF2 relaxation of a slab in our DFT code, 5 runs (168 atoms): 383 to 952 s each on 16 vCPUs (AMD EPYC, Intel Xeon).", "rev-vdW-DF2 single point on a slab in our DFT code, with a search for lower electronic states, 4 runs (168 to 170 atoms): 371 to 1,317 s each on 16 vCPUs (AMD EPYC, Intel Xeon).", "a search for a fragment's poses with the learned potential PET-MAD (122 atoms): 332 s on 16 vCPUs (Intel Xeon).", "a search for a step's saddles with the learned potential PET-MAD, 2 runs (122 to 170 atoms): 1,060 to 4,422 s each on 16 vCPUs (Intel Xeon).", "a search for a fragment's poses among spectators with the learned potential PET-MAD (170 atoms): 587 s on 16 vCPUs (AMD EPYC).", "rev-vdW-DF2 search for a saddle and its ends in our DFT code, with the learned potential PET-MAD choosing the steps (170 atoms): 4,259 s on 16 vCPUs (AMD EPYC).", "r²SCAN+rVV10 single point on a slab in our DFT code, with a search for lower electronic states, 2 runs (168 to 170 atoms): 295 to 346 s each on 16 vCPUs (AMD EPYC).", "optB88-vdW single point on a slab in our DFT code, with a search for lower electronic states, 2 runs (168 to 170 atoms): 129 to 160 s each on 16 vCPUs (AMD EPYC).", "RPBE single point on a slab in our DFT code, with a search for lower electronic states, 2 runs (168 to 170 atoms): 89 s each on 16 vCPUs (AMD EPYC).", "rev-vdW-DF2 force constants of an adsorbate by finite differences in our DFT code (170 atoms): 648 s on 16 vCPUs (AMD EPYC)."]}